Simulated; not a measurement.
{"formula": "HfCu5Au6", "space_group": "Immm", "property": "optical response and colour of a metal", "method": {"name": "r²SCAN", "program": "dft", "known_error": "In our tests on 21 metals, its reflectance near 633 nm missed the measured one by 4 percentage points in the median, but by 19 to 28 in copper, TiN and AuAl₂, and in an earlier test by 38 in VN."}, "notes": ["The spectrum is that of independent particles, without local fields or spin–orbit coupling. The free electrons' damping isn't calculated, but taken as 0.1 eV. The transitions between bands are smeared by 0.1 eV, and their lifetimes, which would smooth peaks and dips, are left out.", "A reflectance is a flat surface's at normal incidence, and the colour is that of its mirror reflection in daylight. They and ε are means over polarisations. The film is free-standing and has that mean ε, and the sunlight is AM1.5G. The sphere is far smaller than the wavelength, and a value for a range is a mean over photon energy.", "r²SCAN puts the filled d bands of Cu and Au too high, so any transitions from them begin too low, in a true metal by some tenths of an eV.", "The lowest plasmon is taken as the first energy at which ε₁ rises through zero with an ε₂ under 2, or under 5 if that zero is sharp."], "values": {"unscreened_plasma_energy_of_free_electrons_eV": 5.2, "least_unscreened_plasma_energy_over_polarisations_eV": 3.71, "polarisation_of_plasmon_and_onset": "along b", "lowest_plasmon_eV": null, "interband_onset_eV": null, "reflectance_percent": {"450 nm": 57, "550 nm": 60, "633 nm": 63, "650 nm": 64}, "permittivity_at_633_nm": {"ε1": -8.0, "ε2": 20}, "interband_ε2": {"0.5 eV": 101, "0.75 eV": 61, "1 eV": 39, "1.25 eV": 25, "1.5 eV": 22, "2 eV": 19, "3 eV": 12, "5 eV": 5.4}, "plasmonic_quality_−ε1/ε2_at_633_nm": 0.39, "colour_CIELAB": {"L*": 82, "a*": 2, "b*": 3, "C*": 3}, "sunlight_absorbed_by_an_opaque_piece_percent": 32, "daylight_through_a_10_nm_film_percent": 24, "width_of_hyperbolic_range_eV": 0.0, "absorption_of_a_small_sphere_in_water_um2_per_um3": {"400 to 700 nm": 17, "700 to 1350 nm": 4.3}, "mean_interband_ε2_from_800_to_2500_nm": 45}, "structure": {"cell": {"a": 4.34, "b": 6.617, "c": 12.81}, "sites": [["Hf", "2a", 0, 0, 0], ["Cu", "2d", 0.5, 0, 0.5], ["Cu", "4i", 0, 0, 0.3292], ["Cu", "4j", 0.5, 0, 0.1553], ["Au", "4h", 0, 0.2287, 0.5], ["Au", "8l", 0, 0.2593, 0.172]], "relaxed_in": "r²SCAN", "starting_structure": "a calculated one from the Alexandria database"}, "ground_state": {"method": "r²SCAN", "program": "dft", "energy_above_hull_meV_per_atom": 55, "magnetic_order": "none"}, "notes_on_the_results": {"notes": ["The free electrons' plasma energy is 5.20 eV (5.6 along a, 6.0 along b and 3.7 along c). The plasmon is given for light polarised along b, where the crystal conducts best. That polarisation's ε₁ first rises through zero at 5.01 eV, but with an ε₂ of 4.9 that is too damped to count as a plasmon. With such a loss a zero counts only if its width is under a fifth of its energy, and this one's width is 2.59 eV. That polarisation has no plasmon up to 23 eV.", "For light polarised along b, the ε₂ of the transitions between bands is already over 1 at 0.3 eV, the lowest energy that is looked at, so no onset is given.", "At 633 nm, depending on the polarisation, it reflects 65% along a, 59% along b and 66% along c, a contrast of 6 points by the unrounded values.", "The absorption of a small sphere of it in water has no strong, clear peak between 0.5 and 5 eV, but rises to 74 μm² per μm³ by 5 eV. The sphere's plasmon needs ε₁ near −3.5 and a small ε₂.", "From 5.02 eV to 6.15 eV, ε₁ is negative for one polarisation and positive for another, and that is the widest of several such stretches. But to count as hyperbolic it has to be larger in size than ε₂ in both, and no such range is 0.05 eV wide. Within that stretch it comes nearest at 5.24 eV, where ε is −0.42 + 5.8i along a, 0.59 + 5.4i along b and −0.68 + 5.4i along c."]}, "run_times": {"this_property": ["r²SCAN single point with independent-particle optics (12 atoms, 320 k-points, 160-point k-mesh for the optics, 181 bands, k·p interpolation between the k-points): 4.1 min on 4 vCPUs (Intel Xeon)."]}}